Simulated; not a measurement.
{"formula": "Mg2Ni7Al12", "space_group": "P-6", "property": "plasma frequency and Fermi velocity", "method": {"name": "r²SCAN", "program": "The DFT code and BoltzTraP2 26.3.1", "known_error": "In our tests on 28 metals, its plasma frequencies missed the measured ones by 13% in the median and were mostly too high, most of all in the magnets Fe and FeSn, at 1.7 and 2.6 times the measured."}, "notes": ["BoltzTraP2 interpolated the bands from 1519 irreducible k-points. The sums over the Fermi surface are at 300 K, without spin–orbit coupling. The plasma frequency is Drude's, unscreened. All electrons are taken to have one mean free path λ, which isn't calculated. Correlations that make electrons heavier are left out."], "values": {"plasma_frequency_eV": 3.41, "rms_fermi_velocity_1e5_m_per_s": 4.18, "resistivity_times_mean_free_path_1e-16_ohm_m2": 21.2, "lowest_plasma_frequency_eV": 3.13, "highest_plasma_frequency_eV": 3.89, "resistivity_times_mean_free_path_along_best_axis_1e-16_ohm_m2": 13.8, "resistivity_times_mean_free_path_along_worst_axis_1e-16_ohm_m2": 28.8}, "structure": {"cell": {"a": 10.59, "c": 2.967}, "sites": [["Mg", "1a", 0, 0, 0], ["Mg", "1d", "1/3", "2/3", 0.5], ["Ni", "1e", "2/3", "1/3", 0], ["Ni", "3j", 0.0812, 0.4649, 0], ["Ni", "3k", 0.2401, 0.1967, 0.5], ["Al", "3j", 0.1118, 0.71, 0], ["Al", "3j", 0.4009, 0.1676, 0], ["Al", "3k", 0.0523, 0.2665, 0.5], ["Al", "3k", 0.5168, 0.4166, 0.5]], "relaxed_in": "r²SCAN", "starting_structure": "a calculated one from the Alexandria database"}, "ground_state": {"method": "r²SCAN", "program": "dft", "energy_above_hull_meV_per_atom": 120, "magnetic_order": "none"}, "notes_on_the_results": {"notes": ["The plasma frequency is 3.13 eV in the ab plane and 3.89 along c, with a root mean square of 3.41. On their own k-mesh, these sums have 0.35 states per eV and atom at the Fermi level.", "The resistivity times λ is 28.8 × 10⁻¹⁶ Ω m² in the ab plane and 13.8 along c, with a harmonic mean of 21.2."]}, "run_times": {"this_property": ["r²SCAN single point with band energies, 10 runs (21 atoms, 208 k-points): from 13 s (bands at 45 k-points) to 1.9 min (bands at 760 k-points) on 16 vCPUs, summing to 7.8 min.", "BoltzTraP2, band interpolation and Boltzmann transport, 5 runs (21 atoms, 8 bands): from 5 s (108 irreducible k-points) to 18 s (1,519 irreducible k-points) on 4 vCPUs (Intel Xeon), summing to 41 s.", "Together these used 2.1 vCPU-hours."]}}